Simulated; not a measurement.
{"formula": "Pt2Ga3", "space_group": "P-3m1", "property": "optical response and colour of a metal", "method": {"name": "r²SCAN", "program": "dft", "known_error": "In our tests on 21 metals, its reflectance near 633 nm missed the measured one by 4 percentage points in the median, but by 19 to 28 in copper, TiN and AuAl₂, and in an earlier test by 38 in VN."}, "notes": ["The spectrum is that of independent particles, without local fields or spin–orbit coupling. The free electrons' damping isn't calculated, but taken as 0.1 eV. The transitions between bands are smeared by 0.1 eV, and their lifetimes, which would smooth peaks and dips, are left out.", "A reflectance is a flat surface's at normal incidence, and the colour is that of its mirror reflection in daylight. They and ε are means over polarisations. The film is free-standing and has that mean ε, and the sunlight is AM1.5G. The sphere is far smaller than the wavelength, and a value for a range is a mean over photon energy. The dip is the lowest clear local minimum from 390 to 750 nm, and its place is only rough.", "The lowest plasmon is taken as the first energy at which ε₁ rises through zero with an ε₂ under 2, or under 5 if that zero is sharp. The strongest peak of energy loss can lie far higher. Over 8 eV ε₁ often grazes zero, so the plasmon can be many eV wide, and another zero could have counted. Its energy hasn't been tested against measurement."], "structure": {"cell": {"a": 4.242, "c": 5.249}, "sites": [["Pt", "2d", "1/3", "2/3", 0.1656], ["Ga", "1a", 0, 0, 0], ["Ga", "2d", "1/3", "2/3", 0.6432]], "relaxed_in": "r²SCAN", "starting_structure": "a measured one from the Crystallography Open Database"}, "values": {"unscreened_plasma_energy_of_free_electrons_eV": 5.42, "least_unscreened_plasma_energy_over_polarisations_eV": 4.09, "polarisation_of_plasmon_and_onset": "across c", "lowest_plasmon_eV": 14.43, "interband_onset_eV": null, "reflectance_percent": {"450 nm": 51, "550 nm": 50, "633 nm": 47, "650 nm": 47}, "permittivity_at_633_nm": {"ε1": 7.4, "ε2": 18}, "dip_in_reflectance": {"wavelength_nm": 670, "reflectance_percent": 47}, "interband_ε2": {"0.5 eV": 42, "0.75 eV": 24, "1 eV": 12, "1.25 eV": 13, "1.5 eV": 14, "2 eV": 18, "3 eV": 16, "5 eV": 7.6}, "colour_CIELAB": {"L*": 76, "a*": -4, "b*": -1, "C*": 4}, "sunlight_absorbed_by_an_opaque_piece_percent": 44, "daylight_through_a_10_nm_film_percent": 22, "width_of_hyperbolic_range_eV": 0.0, "absorption_of_a_small_sphere_in_water_um2_per_um3": {"400 to 700 nm": 13, "700 to 1350 nm": 7.2}, "mean_interband_ε2_from_800_to_2500_nm": 19}, "ground_state": {"method": "r²SCAN", "program": "dft", "energy_above_hull_meV_per_atom": 20, "magnetic_order": "none"}, "notes_on_the_results": {"notes": ["The DFT code found the electrons' ground state again for the spectrum, with its own PAW datasets, at the structure that an earlier build had relaxed. The spectrum's ε₁ includes, at each photon energy, the part from the empty bands above those that are summed, and from the atoms' cores where their datasets allow that.", "The free electrons' plasma energy is 5.42 eV (6.0 across c and 4.1 along c). The plasmon is given for light polarised across c, where the crystal conducts best. That polarisation's ε₁ first rises through zero at 1.63 eV, but with an ε₂ of 14 that is too damped to count as a plasmon. The lowest zero that is sharp, or has little loss, is the plasmon at 14.43 eV.", "Up to 8 eV, the mean ε₂ of the transitions between bands has local peaks of 42 at 0.5 eV and 22 at 2.4 eV. For light polarised across c, the ε₂ of the transitions between bands is already over 1 at 0.3 eV, the lowest energy that is looked at, so no onset is given. A clear window, in which it stays under 1 just above the plasmon, is looked for only where the plasmon lies under 5 eV.", "At 633 nm, depending on the polarisation, it reflects 45% across c and 51% along c, a contrast of 5 points by the unrounded values.", "The absorption of a small sphere of it in water has no strong, clear peak between 0.5 and 5 eV, but rises to 55 μm² per μm³ by 5 eV. The sphere's plasmon needs ε₁ near −3.5 and a small ε₂.", "From 4.81 eV to 5.59 eV, ε₁ is negative for one polarisation and positive for another, and that is the widest of several such stretches. But to count as hyperbolic it has to be larger in size than ε₂ in both, and no such range is 0.05 eV wide. Within that stretch it comes nearest at 5.28 eV, where ε is 0.66 + 8.0i across c and −0.43 + 7.7i along c.", "ε₁ only grazes zero at the plasmon of 14.43 eV, so a small change in ε₁ would remove that crossing. At energies just above the plasmon it stays under 0.02, and it turns negative again at 14.59 eV. Its widest positive stretch after that is from 18.26 eV to the spectrum's end, at 24.00 eV."]}, "run_times": {"this_property": ["r²SCAN single point with independent-particle optics (5 atoms, 900 k-points, 36 empty bands, k·p interpolation between the k-points): 12 s on 16 vCPUs (Intel Xeon)."]}}